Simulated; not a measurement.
{"formula": "GaBi", "space_group": "Fm-3m", "property": "optical response and colour of a metal", "method": {"name": "r²SCAN+rVV10", "program": "dft", "known_error": "In our tests on 21 metals, its reflectance near 633 nm missed the measured one by 4 percentage points in the median, but by 19 to 28 in copper, TiN and AuAl₂, and in an earlier test by 38 in VN."}, "notes": ["The spectrum is that of independent particles, without local fields or spin–orbit coupling. The free electrons' damping isn't calculated, but taken as 0.1 eV. The transitions between bands are smeared by 0.1 eV, and their lifetimes, which would smooth peaks and dips, are left out.", "A reflectance is a flat surface's at normal incidence, and the colour is that of its mirror reflection in daylight. They and ε are means over polarisations. The film is free-standing and has that mean ε, and the sunlight is AM1.5G. The sphere is far smaller than the wavelength, and a value for a range is a mean over photon energy.", "The lowest plasmon is taken as the first energy at which ε₁ rises through zero with an ε₂ under 2, or under 5 if that zero is sharp. The strongest peak of energy loss can lie far higher. Over 8 eV ε₁ often grazes zero, so the plasmon can be many eV wide, and another zero could have counted. Its energy hasn't been tested against measurement."], "caution": "The crystal's structure or ground state is in some doubt; see the notes after the results.", "structure": {"cell": {"a": 5.898}, "sites": [["Ga", "4a", 0, 0, 0], ["Bi", "4b", 0.5, 0.5, 0.5]], "relaxed_in": "r²SCAN+rVV10", "starting_structure": "a calculated one from the Alexandria database"}, "values": {"unscreened_plasma_energy_of_free_electrons_eV": 9.8, "lowest_plasmon_eV": 14.23, "interband_onset_eV": null, "reflectance_percent": {"450 nm": 89, "550 nm": 89, "633 nm": 89, "650 nm": 89}, "permittivity_at_633_nm": {"ε1": -40, "ε2": 16}, "interband_ε2": {"0.5 eV": 65, "0.75 eV": 11, "1 eV": 37, "1.25 eV": 85, "1.5 eV": 34, "2 eV": 14, "3 eV": 4.3, "5 eV": 1.3}, "plasmonic_quality_−ε1/ε2_at_633_nm": 2.4, "colour_CIELAB": {"L*": 96, "a*": 0, "b*": 0, "C*": 1}, "sunlight_absorbed_by_an_opaque_piece_percent": 12, "daylight_through_a_10_nm_film_percent": 15, "absorption_of_a_small_sphere_in_water_um2_per_um3": {"400 to 700 nm": 4.4, "700 to 1350 nm": 1.2}, "mean_interband_ε2_from_800_to_2500_nm": 45}, "ground_state": {"method": "r²SCAN+rVV10", "program": "dft", "energy_above_hull_meV_per_atom": 135, "magnetic_order": "none"}, "notes_on_the_results": {"notes": ["With the transitions between bands, the lowest plasmon lies at 14.23 eV, where the mean ε₁ rises through zero and ε₂, with the free electrons' part, is 0.30.", "Up to 8 eV, the mean ε₂ of the transitions between bands has local peaks of 97 at 1.2 eV and 7.1 at 6.0 eV. It is already over 1 at 0.3 eV, the lowest energy that is looked at, so no onset is given. A clear window, in which it stays under 1 just above the plasmon, is looked for only where the plasmon lies under 5 eV.", "Between 0.5 and 5 eV, a small sphere of it in water absorbs with its most prominent peak at 4.85 eV, where its cross-section for each volume is 370 μm² per μm³ and ε is −3.4 + 1.4i. The sphere's plasmon needs ε₁ near −3.5 and a small ε₂.", "The remaining notes are on the crystal's structure and ground state.", "Another structure of this formula, one from the Materials Project in space group F-43m, lies 131 meV per atom below the crystal.", "Spin–orbit coupling takes the ground state's density of states at the Fermi level from 0.53 to 0.42 per eV per atom."]}, "run_times": {"this_property": ["r²SCAN+rVV10 single point with independent-particle optics (2 atoms, 11×11×11 k-mesh, 30 bands, k·p interpolation between the k-points): 21 s on 4 vCPUs (Intel Xeon)."]}}